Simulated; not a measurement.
{"formula": "SrY2O4", "space_group": "Pnma", "property": "electronic permittivity and Born charges", "method": {"name": "HSE06 perturbation theory, with the ions held, on the structure from r²SCAN", "program": "dft", "known_error": "In our tests of HSE06 on 19 crystals without moments, the electronic permittivity was typically 2% from the measured one, and at worst 35% too low."}, "notes": ["The indices and the reflectance, at normal incidence, hold well below the gap and above the vibrations, and the polarisability is by Clausius and Mossotti's relation. A single permittivity is a mean over directions, and the single index and the reflectance follow from the mean electronic permittivity. The principal indices are listed lowest first, and the birefringence is their spread.", "Tensors have x along a and y in the plane of a and b, and a Born tensor is that of the atom at its site's listed position, with a row for each direction of the field. An element's sites are numbered in the structure's order.", "The structure's stability wasn't tested in HSE06.", "The remaining notes are on the crystal's structure and ground state.", "The gap in r²SCAN is typically 20 to 30% too narrow, by our tests."], "values": {"electronic_permittivity": 3.67, "refractive_index": 1.92, "principal_refractive_indices": [1.895, 1.917, 1.938], "birefringence": 0.044, "reflectance_below_the_gap": 0.099, "electronic_polarisability_Å3_per_formula_unit": 11.5, "electronic_permittivity_tensor": [[3.59, 0, 0], [0, 3.76, 0], [0, 0, 3.68]], "born_charges_e": [{"site": "Sr", "mean": 2.48, "tensor": [[2.6, 0, 0.05], [0, 2.39, 0], [0.05, 0, 2.44]]}, {"site": "Y1", "mean": 3.72, "tensor": [[3.39, 0, -0.15], [0, 3.85, 0], [-0.07, 0, 3.91]]}, {"site": "Y2", "mean": 3.66, "tensor": [[3.44, 0, -0.21], [0, 4.04, 0], [-0.12, 0, 3.49]]}, {"site": "O1", "mean": -2.45, "tensor": [[-2.31, 0, -0.01], [0, -2.6, 0], [0.09, 0, -2.42]]}, {"site": "O2", "mean": -2.48, "tensor": [[-2.81, 0, -0.04], [0, -2.59, 0], [-0.06, 0, -2.03]]}, {"site": "O3", "mean": -2.43, "tensor": [[-2.31, 0, 0.02], [0, -2.55, 0], [-0.02, 0, -2.44]]}, {"site": "O4", "mean": -2.49, "tensor": [[-1.99, 0, 0.39], [0, -2.53, 0], [0.52, 0, -2.95]]}]}, "structure": {"cell": {"a": 10.073, "b": 3.409, "c": 11.921}, "sites": [["Sr", "4c", 0.2472, 0.25, 0.1496], ["Y", "4c", 0.0769, 0.25, 0.3879], ["Y", "4c", 0.0771, 0.25, 0.8895], ["O", "4c", 0.075, 0.25, 0.5774], ["O", "4c", 0.2886, 0.25, 0.825], ["O", "4c", 0.3743, 0.25, 0.5199], ["O", "4c", 0.4855, 0.25, 0.2839]], "relaxed_in": "r²SCAN", "starting_structure": "a measured one from the Crystallography Open Database"}, "ground_state": {"method": "r²SCAN", "program": "dft", "energy_above_hull_meV_per_atom": 0, "magnetic_order": "none"}, "notes_on_the_results": {"notes": ["The field's k-mesh was a little too coarse. So the response is corrected by two thirds of the change that r²SCAN shows from that mesh to a converged one, since HSE06's electronic permittivity changed by about that share in our tests. Uncorrected, its mean is 3.64."]}, "run_times": {"this_property": ["HSE06 single point (28 atoms, 6 k-points): 27 s on 16 vCPUs (AMD EPYC).", "HSE06 DFPT permittivity and Born charges with their ground state (28 atoms, 6 k-points): 9.0 min on 16 vCPUs (AMD EPYC).", "r²SCAN DFPT permittivity and Born charges with their ground state, 2 runs (28 atoms): 62 s (6 k-points) and 5.2 min (24 k-points, 24-point k-mesh for the field's response in a reduced basis) on 16 vCPUs.", "Together these used 4.2 vCPU-hours."]}}